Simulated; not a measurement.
{"subject": "A step of wet etching: the Zr–O bond of ZrF₃–OZr(OH)₃, attacked in water by HF₂⁻, with 3 further water molecules", "context": "The cluster is a free molecule that stands for one site of ZrO₂, with no lattice to hold it. A metal starts with at most four neighbours here, fewer than it has in many solids, and so may react far more easily than its film. Its levels include its uptake of water, which is taken to be fast, so they aren't like for like with a nonmetal's. It can take up only the case's own few waters, which it shares with any second metal, so it may still have too few. The etchant is met in buffered and dilute HF. Clusters and etchants are crossed systematically, so this needn't be a workable etch, and one step's rate isn't a film's etch rate.", "cluster_smiles": "[OH][Zr]([OH])([OH])[O:2][Zr:1]([F])([F])[F]", "etchant_smiles": "[F-:3].F", "numbered_atoms": "1 is the centre, 2 leaves it, and 3 or an atom like it attacks. Protons on N, O, S and halogens are free to move, so the names are of the starting forms.", "total_charge": -1, "method": {"search": "A learned potential (OrbMol-v2), with a correction for the solvent that we fitted to DFT, searched at random for the complexes, intermediates and saddles, with protons passing directly or by way of the other molecules. It kept only paths on which the named etchant breaks the named bond, though a water may bind the centre too, and which leave the cluster's other bonds whole. So an attack by another of the molecules, on another bond or on a capping group may be faster. It also left out structures with a further bridge to a metal, which can be much lower. Most of that search ran on a quicker network that we taught to copy the potential, which then refined the lowest. A second search tried more of the waters on each metal, and other ways of sharing them and their protons, at the minima and saddles of the likelier paths, and a third did so again at those that then seemed to decide the barrier. DFT converged those that seemed clearly lower, and ωB97M-V chose among them. B3LYP-D4 binds each of a metal's ligands about 10 kJ/mol more weakly than ωB97M-V. That, and its liking for H₃O⁺, were then allowed for in choosing those forms, the paths and the side wells. All structures are closed shells, so no path by way of radicals, or of the solid's own electrons and holes, was searched.", "structures_and_vibrations": "B3LYP-D4 in PySCF, in a C-PCM continuum of water with SMD's radii (but at least 2 Å for metals), then converged the lowest candidates, followed each saddle downhill to both its ends by relaxations in short steps, and gave the vibrations, by differences of its forces. Its basis is def2-SVP on H to F, and def2-TZVP on heavier atoms without the main groups' f functions, with diffuse functions on N, chalcogens and halogens. Every structure, vibration and energy here is from DFT or beyond. ", "energies": "Final energies are single points by PySCF, in the def2-TZVPD basis with density fitting, in SMD's continuum of water at 25 °C, with SMD18's radii for Br and I and at least 2 Å for each metal. Elements past Kr have def2's scalar-relativistic core potentials, and there is no other relativity, no spin–orbit coupling and no counterpoise correction. The second continuum is C-PCM, with 1.2 times the van der Waals radii (1.32 Å for H, and at least 2.4 Å for metals) and no surface tensions. The values in a vacuum are on the same structures. There most ions with two or more negative charges don't bind their last electrons, which only the basis holds in. CCSD(T) is a composite estimate of its basis limit in a vacuum, with ωB97M-V's solvation energy added: Hartree–Fock in quadruple zeta, MP2's correlation extrapolated from triple and quadruple zeta (both by PySCF), and Psi4's DLPNO-CCSD(T) less its local MP2 in triple zeta, with its normal cut-offs, but for a tight one on pairs and looser ones on triples. The bases are jun-cc-pV(n+d)Z for H, B to F and Al to Cl, cc-pwCVnZ for the d block, and aug-cc-pwCVnZ less its highest diffuse shell for the heavier p block, with core potentials from Cu on. The d block's outer cores and the heavier p block's d shells are correlated, and other cores are frozen. On 14 small reactions of ours, the local approximation was 0.014 eV (0.6% of their mean size) from canonical CCSD(T) on average, and at most 0.04 eV (3%), and bound every complex a little too weakly.", "charges_and_bond_orders": "Charges, Wiberg's bond orders (both in intrinsic atomic orbitals) and frontier levels are ωB97M-V's in SMD. Atoms are numbered by their lines in that point's own structure, and angles are in degrees.", "free_energies": "A free energy adds to each method's energy the zero-point and thermal terms of a rigid rotor and harmonic oscillator, with Grimme's free-rotor entropy for soft modes, at 1 mol/L. Each state is the lowest arrangement that was found for it, with no symmetry number or entropy of conformers, so values are for one bond. Changes of conformer and of hydrogen bonds, the moves of protons away from an intermediate's centre or within the reactants' and products' complexes, and a metal's uptake of water are all taken to be fast.", "barriers_and_rates": "The barrier is the largest rise in free energy along the path, from the separate reactants, their complex, or any intermediate that is reached before that rise's top. B3LYP-D4, with estimated thermal terms, judges which minima off the path are so reached. But where such a minimum seemed deep enough to raise the barrier, and its way in lay within about 30 kJ/mol of that top, ωB97M-V at 25 °C settles it for all methods. Every method's barrier is along the path that is lowest by ωB97M-V, which needn't be its own lowest. Rates are Eyring's, with no tunnelling or recrossing. The continuum is that of pure water at 25 °C at every temperature, which is a rough stand-in for a hot or concentrated bath, and its own entropy is counted in the energy. Bringing molecules together costs a gas's entropy here, so a barrier from the separate reactants probably grows too fast with temperature, by roughly 15 kJ/mol in 100 K, and these rates give no reliable activation energy."}, "known_errors": "These calculations missed their check against measurements, in every method. On 31 measured rates of molecules in water, ωB97M-V's barriers are 13 kJ/mol (17%) off on average, which is over a hundredfold in rate. It orders 49 of 53 clearly different pairs of molecules' rates rightly, but its differences are about as far off as the measured ones are large. Against 19 etch rates of Si, Ge and their compounds, each taken as one site's barrier, it's 27 kJ/mol (30%) off, and orders only 16 of 21 clear pairs rightly, so it doesn't predict selectivities. Its 22 activation energies are 30 kJ/mol (51%) too low on average. No molecule tested an oxidation, fluoride's attack on Si, or any bond of Si or Ge but Si–O, and nothing tested HfO₂, ZrO₂, a low-k film or any III–V compound but AlN. For metals, ωB97M-V's barriers are 15 kJ/mol (29%) too low on average for eight exchanges on dissolved Al and Ga. Against nine etch rates of metals' oxides they are 44 (54%) too low, and order only 8 of 14 clear pairs rightly. In our own tests, three new searches in place of the one, with an earlier and less thorough way of following them up, moved 102 barriers by 4 kJ/mol (6%) on average, 13 of them by over 10, and by at most 26. Converging and vibrating the structures again in a triple-zeta basis on every atom moved 21 smaller cases' barriers by 1.2 kJ/mol (1.4%) on average, and by at most 4. The forces leave out the grid's response. Adding it, on a finer grid, moved 34 structures' free energies by 0.3 kJ/mol on average (0.4% of a typical barrier), and by at most 3.", "separate_reactants": {"about": "The zero of every level is the cluster alone at 1 mol/L, and the etchant together with its waters at 1 mol/L, each in the continuum. Its metal has taken up no more water there, so the other levels include any that it then binds. The etchant's waters are arranged as in a further search, for forms with fewer hydrogen bonds, whose softer vibrations lower the free energy. ", "cluster": {"centre": "Zr6", "centre's_charge": 2.01, "centre's_neighbours": [{"atoms": "Zr6–O5", "group": "O(Zr), which leaves", "length_ang": 1.915, "bond_order": 1.05, "charge": -0.82, "hydrogen_bonds_accepted": 0}, {"atoms": "Zr6–F7", "group": "F", "length_ang": 1.956, "bond_order": 0.74, "charge": -0.56, "hydrogen_bonds_accepted": 0, "angle_from_the_leaving_atom": 107}, {"atoms": "Zr6–F8", "group": "F", "length_ang": 1.956, "bond_order": 0.73, "charge": -0.56, "hydrogen_bonds_accepted": 0, "angle_from_the_leaving_atom": 108}, {"atoms": "Zr6–F9", "group": "F", "length_ang": 1.955, "bond_order": 0.73, "charge": -0.56, "hydrogen_bonds_accepted": 0, "angle_from_the_leaving_atom": 108}], "highest_filled_eV": -11.29, "lowest_empty_eV": 0.469, "imaginary_modes_counted_as_real_per_cm": ["26i"]}, "etchant_with_its_waters": {"molecules": "HF₂⁻ + 3 H₂O", "highest_filled_eV": -11.33, "imaginary_modes_counted_as_real_per_cm": ["52i"]}}, "mechanism": "binding first: the metal takes a new group, beside its waters or in place of one, and the bond breaks afterwards", "lowest_path_found": [{"point": "the reactants' complex", "molecules": "Zr₂H₁₀O₇F₃⁺ + 2 F⁻", "free_energy_at_25_C_kJ_per_mol": {"ωB97M-V": -78.7, "PBE0-D3(BJ)": -62.9, "r²SCAN-D4": -85.6, "LC-ωPBE-D3(BJ)": -72.9, "ωB97M-V in C-PCM": -128.0}, "energy_without_thermal_terms_by_ωB97M-V_kJ_per_mol": -174.5, "centre": "Zr6", "centre's_charge": 1.83, "centre's_neighbours": [{"atoms": "Zr6–O5", "group": "O(Zr), which leaves", "length_ang": 2.001, "bond_order": 0.8, "charge": -0.83, "hydrogen_bonds_accepted": 0}, {"atoms": "Zr6–F7", "group": "F", "length_ang": 1.995, "bond_order": 0.67, "charge": -0.59, "hydrogen_bonds_accepted": 0, "angle_from_the_leaving_atom": 97}, {"atoms": "Zr6–F8", "group": "F", "length_ang": 1.988, "bond_order": 0.68, "charge": -0.58, "hydrogen_bonds_accepted": 0, "angle_from_the_leaving_atom": 99}, {"atoms": "Zr6–F9", "group": "F", "length_ang": 2.029, "bond_order": 0.59, "charge": -0.63, "hydrogen_bonds_accepted": 0, "angle_from_the_leaving_atom": 164}, {"atoms": "Zr6–O13", "group": "OH₂", "length_ang": 2.254, "bond_order": 0.36, "charge": -0.73, "hydrogen_bonds_accepted": 0, "angle_from_the_leaving_atom": 89}, {"atoms": "Zr6–O14", "group": "OH₂", "length_ang": 2.246, "bond_order": 0.37, "charge": -0.75, "hydrogen_bonds_accepted": 0, "angle_from_the_leaving_atom": 86}]}, {"point": "saddle 1", "what": "Between the two ends of its descents, Zr6–F10 forms and H16 moves from F10 to O3.", "unstable_mode_per_cm": "73i", "that_mode_mostly_changes": ["Zr6–F10"], "free_energy_at_25_C_kJ_per_mol": {"ωB97M-V": -55.6, "PBE0-D3(BJ)": -38.8, "r²SCAN-D4": -61.7, "LC-ωPBE-D3(BJ)": -48.5, "ωB97M-V in C-PCM": -111.0}, "energy_without_thermal_terms_by_ωB97M-V_kJ_per_mol": -146.1, "centre": "Zr6", "centre's_charge": 1.87, "centre's_neighbours": [{"atoms": "Zr6–O5", "group": "O(Zr), which leaves", "length_ang": 1.925, "bond_order": 1.02, "charge": -0.84, "hydrogen_bonds_accepted": 0}, {"atoms": "Zr6–F7", "group": "F", "length_ang": 1.99, "bond_order": 0.65, "charge": -0.6, "hydrogen_bonds_accepted": 0, "angle_from_the_leaving_atom": 124}, {"atoms": "Zr6–F8", "group": "F", "length_ang": 1.98, "bond_order": 0.69, "charge": -0.58, "hydrogen_bonds_accepted": 0, "angle_from_the_leaving_atom": 111}, {"atoms": "Zr6–F9", "group": "F", "length_ang": 1.992, "bond_order": 0.68, "charge": -0.58, "hydrogen_bonds_accepted": 0, "angle_from_the_leaving_atom": 102}, {"atoms": "Zr6–F10", "group": "FH", "length_ang": 3.242, "bond_order": 0.05, "charge": -0.62, "hydrogen_bonds_accepted": 0, "angle_from_the_leaving_atom": 70}, {"atoms": "Zr6–O14", "group": "OH₂", "length_ang": 2.28, "bond_order": 0.33, "charge": -0.73, "hydrogen_bonds_accepted": 1, "angle_from_the_leaving_atom": 85}], "other_changing_bonds": [{"atoms": "O3–H16", "length_ang": 1.323, "bond_order": 0.32}, {"atoms": "F10–H16", "length_ang": 1.053, "bond_order": 0.5}]}, {"point": "intermediate 1", "what": "an intermediate with the bond whole, and a new group other than water on the metal", "molecules": "Zr₂H₁₀O₇F₄ + F⁻", "free_energy_at_25_C_kJ_per_mol": {"ωB97M-V": -129.9, "PBE0-D3(BJ)": -101.9, "r²SCAN-D4": -129.3, "LC-ωPBE-D3(BJ)": -119.0, "ωB97M-V in C-PCM": -190.3}, "energy_without_thermal_terms_by_ωB97M-V_kJ_per_mol": -228.2, "centre": "Zr6", "centre's_charge": 1.83, "centre's_neighbours": [{"atoms": "Zr6–O5", "group": "O(Zr), which leaves", "length_ang": 2.022, "bond_order": 0.76, "charge": -0.83, "hydrogen_bonds_accepted": 0}, {"atoms": "Zr6–F7", "group": "F", "length_ang": 2.036, "bond_order": 0.58, "charge": -0.63, "hydrogen_bonds_accepted": 0, "angle_from_the_leaving_atom": 164}, {"atoms": "Zr6–F8", "group": "F", "length_ang": 2.013, "bond_order": 0.63, "charge": -0.61, "hydrogen_bonds_accepted": 0, "angle_from_the_leaving_atom": 93}, {"atoms": "Zr6–F9", "group": "F", "length_ang": 1.994, "bond_order": 0.67, "charge": -0.59, "hydrogen_bonds_accepted": 0, "angle_from_the_leaving_atom": 100}, {"atoms": "Zr6–F10", "group": "F", "length_ang": 2.075, "bond_order": 0.5, "charge": -0.61, "hydrogen_bonds_accepted": 1, "angle_from_the_leaving_atom": 89}, {"atoms": "Zr6–O14", "group": "OH₂", "length_ang": 2.285, "bond_order": 0.33, "charge": -0.73, "hydrogen_bonds_accepted": 0, "angle_from_the_leaving_atom": 84}]}, {"point": "saddle 2", "what": "Between the two ends of its descents, Zr6–F11 forms and Zr6–O14 breaks.", "unstable_mode_per_cm": "114i", "that_mode_mostly_changes": ["Zr6–F11"], "free_energy_at_25_C_kJ_per_mol": {"ωB97M-V": -98.2, "PBE0-D3(BJ)": -63.6, "r²SCAN-D4": -96.8, "LC-ωPBE-D3(BJ)": -82.1, "ωB97M-V in C-PCM": -157.1}, "energy_without_thermal_terms_by_ωB97M-V_kJ_per_mol": -195.0, "centre": "Zr6", "centre's_charge": 1.82, "centre's_neighbours": [{"atoms": "Zr6–O5", "group": "O(Zr), which leaves", "length_ang": 2.009, "bond_order": 0.78, "charge": -0.84, "hydrogen_bonds_accepted": 0}, {"atoms": "Zr6–F7", "group": "F", "length_ang": 2.03, "bond_order": 0.59, "charge": -0.63, "hydrogen_bonds_accepted": 0, "angle_from_the_leaving_atom": 156}, {"atoms": "Zr6–F8", "group": "F", "length_ang": 2.009, "bond_order": 0.65, "charge": -0.6, "hydrogen_bonds_accepted": 0, "angle_from_the_leaving_atom": 99}, {"atoms": "Zr6–F9", "group": "F", "length_ang": 2.026, "bond_order": 0.61, "charge": -0.62, "hydrogen_bonds_accepted": 0, "angle_from_the_leaving_atom": 100}, {"atoms": "Zr6–F10", "group": "F", "length_ang": 2.089, "bond_order": 0.48, "charge": -0.61, "hydrogen_bonds_accepted": 1, "angle_from_the_leaving_atom": 90}, {"atoms": "Zr6–F11", "group": "F", "length_ang": 2.843, "bond_order": 0.1, "charge": -0.69, "hydrogen_bonds_accepted": 2, "angle_from_the_leaving_atom": 79}, {"atoms": "Zr6–O14", "group": "OH₂", "length_ang": 2.372, "bond_order": 0.27, "charge": -0.76, "hydrogen_bonds_accepted": 0, "angle_from_the_leaving_atom": 82}]}, {"point": "intermediate 2", "what": "an intermediate with the bond whole, and a new group other than water on the metal", "molecules": "Zr₂H₈O₆F₅⁻ + H₂O", "free_energy_at_25_C_kJ_per_mol": {"ωB97M-V": -161.1, "PBE0-D3(BJ)": -127.0, "r²SCAN-D4": -154.6, "LC-ωPBE-D3(BJ)": -145.7, "ωB97M-V in C-PCM": -218.4}, "energy_without_thermal_terms_by_ωB97M-V_kJ_per_mol": -259.7, "centre": "Zr6", "centre's_charge": 1.82, "centre's_neighbours": [{"atoms": "Zr6–O5", "group": "O(Zr), which leaves", "length_ang": 2.04, "bond_order": 0.72, "charge": -0.85, "hydrogen_bonds_accepted": 0}, {"atoms": "Zr6–F7", "group": "F", "length_ang": 2.083, "bond_order": 0.49, "charge": -0.62, "hydrogen_bonds_accepted": 1, "angle_from_the_leaving_atom": 89}, {"atoms": "Zr6–F8", "group": "F", "length_ang": 2.051, "bond_order": 0.56, "charge": -0.65, "hydrogen_bonds_accepted": 0, "angle_from_the_leaving_atom": 175}, {"atoms": "Zr6–F9", "group": "F", "length_ang": 2.021, "bond_order": 0.61, "charge": -0.62, "hydrogen_bonds_accepted": 0, "angle_from_the_leaving_atom": 93}, {"atoms": "Zr6–F10", "group": "F", "length_ang": 2.02, "bond_order": 0.62, "charge": -0.62, "hydrogen_bonds_accepted": 0, "angle_from_the_leaving_atom": 94}, {"atoms": "Zr6–F11", "group": "F", "length_ang": 2.083, "bond_order": 0.49, "charge": -0.62, "hydrogen_bonds_accepted": 1, "angle_from_the_leaving_atom": 89}]}, {"point": "saddle 3", "what": "Between the two ends of its descents, H20 moves from O1 to O14 and H24 moves from O14 to O5.", "unstable_mode_per_cm": "575i", "that_mode_mostly_changes": ["O5–H24", "O1–H20", "O14–H20", "O14–H24"], "free_energy_at_25_C_kJ_per_mol": {"ωB97M-V": -123.4, "PBE0-D3(BJ)": -96.7, "r²SCAN-D4": -129.9, "LC-ωPBE-D3(BJ)": -113.9, "ωB97M-V in C-PCM": -185.4}, "energy_without_thermal_terms_by_ωB97M-V_kJ_per_mol": -212.2, "centre": "Zr6", "centre's_charge": 1.83, "centre's_neighbours": [{"atoms": "Zr6–O5", "group": "O(Zr), which leaves", "length_ang": 2.063, "bond_order": 0.66, "charge": -0.89, "hydrogen_bonds_accepted": 1}, {"atoms": "Zr6–F7", "group": "F", "length_ang": 2.079, "bond_order": 0.49, "charge": -0.61, "hydrogen_bonds_accepted": 1, "angle_from_the_leaving_atom": 88}, {"atoms": "Zr6–F8", "group": "F", "length_ang": 2.077, "bond_order": 0.5, "charge": -0.61, "hydrogen_bonds_accepted": 1, "angle_from_the_leaving_atom": 91}, {"atoms": "Zr6–F9", "group": "F", "length_ang": 2.018, "bond_order": 0.62, "charge": -0.62, "hydrogen_bonds_accepted": 0, "angle_from_the_leaving_atom": 94}, {"atoms": "Zr6–F10", "group": "F", "length_ang": 2.043, "bond_order": 0.58, "charge": -0.64, "hydrogen_bonds_accepted": 0, "angle_from_the_leaving_atom": 175}, {"atoms": "Zr6–F11", "group": "F", "length_ang": 2.016, "bond_order": 0.62, "charge": -0.62, "hydrogen_bonds_accepted": 0, "angle_from_the_leaving_atom": 92}], "other_changing_bonds": [{"atoms": "O1–H20", "length_ang": 1.361, "bond_order": 0.29}, {"atoms": "O5–H24", "length_ang": 1.387, "bond_order": 0.27}, {"atoms": "O14–H20", "length_ang": 1.1, "bond_order": 0.54}, {"atoms": "O14–H24", "length_ang": 1.097, "bond_order": 0.55}]}, {"point": "intermediate 3", "what": "an intermediate with the bond whole, and a new group other than water on the metal", "molecules": "Zr₂H₈O₆F₅⁻ + H₂O", "free_energy_at_25_C_kJ_per_mol": {"ωB97M-V": -173.2, "PBE0-D3(BJ)": -137.8, "r²SCAN-D4": -166.2, "LC-ωPBE-D3(BJ)": -159.8, "ωB97M-V in C-PCM": -230.4}, "energy_without_thermal_terms_by_ωB97M-V_kJ_per_mol": -269.2, "centre": "Zr6", "centre's_charge": 1.88, "centre's_neighbours": [{"atoms": "Zr6–O5", "group": "OH(Zr), which leaves", "length_ang": 2.168, "bond_order": 0.46, "charge": -0.83, "hydrogen_bonds_accepted": 0}, {"atoms": "Zr6–F7", "group": "F", "length_ang": 2.058, "bond_order": 0.52, "charge": -0.6, "hydrogen_bonds_accepted": 1, "angle_from_the_leaving_atom": 90}, {"atoms": "Zr6–F8", "group": "F", "length_ang": 2.025, "bond_order": 0.59, "charge": -0.6, "hydrogen_bonds_accepted": 1, "angle_from_the_leaving_atom": 88}, {"atoms": "Zr6–F9", "group": "F", "length_ang": 2.003, "bond_order": 0.64, "charge": -0.6, "hydrogen_bonds_accepted": 0, "angle_from_the_leaving_atom": 90}, {"atoms": "Zr6–F10", "group": "F", "length_ang": 2.002, "bond_order": 0.66, "charge": -0.59, "hydrogen_bonds_accepted": 0, "angle_from_the_leaving_atom": 177}, {"atoms": "Zr6–F11", "group": "F", "length_ang": 2.042, "bond_order": 0.56, "charge": -0.6, "hydrogen_bonds_accepted": 1, "angle_from_the_leaving_atom": 85}]}, {"point": "saddle 4", "what": "Between the two ends of its descents, Zr6–O5 breaks.", "unstable_mode_per_cm": "86i", "that_mode_mostly_changes": ["O5–Zr6"], "free_energy_at_25_C_kJ_per_mol": {"ωB97M-V": -123.4, "PBE0-D3(BJ)": -87.4, "r²SCAN-D4": -120.6, "LC-ωPBE-D3(BJ)": -108.3, "ωB97M-V in C-PCM": -184.1}, "energy_without_thermal_terms_by_ωB97M-V_kJ_per_mol": -218.4, "centre": "Zr6", "centre's_charge": 1.9, "centre's_neighbours": [{"atoms": "Zr6–O5", "group": "OH(Zr), which leaves", "length_ang": 2.962, "bond_order": 0.1, "charge": -0.86, "hydrogen_bonds_accepted": 1}, {"atoms": "Zr6–F7", "group": "F", "length_ang": 1.989, "bond_order": 0.66, "charge": -0.59, "hydrogen_bonds_accepted": 0, "angle_from_the_leaving_atom": 75}, {"atoms": "Zr6–F8", "group": "F", "length_ang": 1.994, "bond_order": 0.68, "charge": -0.58, "hydrogen_bonds_accepted": 0, "angle_from_the_leaving_atom": 148}, {"atoms": "Zr6–F9", "group": "F", "length_ang": 2.042, "bond_order": 0.54, "charge": -0.59, "hydrogen_bonds_accepted": 1, "angle_from_the_leaving_atom": 79}, {"atoms": "Zr6–F10", "group": "F", "length_ang": 2.011, "bond_order": 0.63, "charge": -0.61, "hydrogen_bonds_accepted": 0, "angle_from_the_leaving_atom": 131}, {"atoms": "Zr6–F11", "group": "F", "length_ang": 2.06, "bond_order": 0.52, "charge": -0.6, "hydrogen_bonds_accepted": 1, "angle_from_the_leaving_atom": 69}, {"atoms": "Zr6–O14", "group": "OH₂", "length_ang": 2.326, "bond_order": 0.3, "charge": -0.75, "hydrogen_bonds_accepted": 0, "angle_from_the_leaving_atom": 55}]}, {"point": "the products' complex", "molecules": "ZrH₉O₆⁺ + ZrHOF₅²⁻", "free_energy_at_25_C_kJ_per_mol": {"ωB97M-V": -158.2, "PBE0-D3(BJ)": -125.2, "r²SCAN-D4": -154.8, "LC-ωPBE-D3(BJ)": -146.5, "ωB97M-V in C-PCM": -218.4}, "energy_without_thermal_terms_by_ωB97M-V_kJ_per_mol": -247.1, "centre": "Zr6", "centre's_charge": 1.86, "centre's_neighbours": [{"atoms": "Zr6–O5", "group": "OH₂(Zr), which leaves", "length_ang": 4.034, "bond_order": 0, "charge": -0.73, "hydrogen_bonds_accepted": 0}, {"atoms": "Zr6–F7", "group": "F", "length_ang": 2.009, "bond_order": 0.64, "charge": -0.61, "hydrogen_bonds_accepted": 0}, {"atoms": "Zr6–F8", "group": "F", "length_ang": 2.026, "bond_order": 0.61, "charge": -0.62, "hydrogen_bonds_accepted": 0}, {"atoms": "Zr6–F9", "group": "F", "length_ang": 2.075, "bond_order": 0.49, "charge": -0.61, "hydrogen_bonds_accepted": 1}, {"atoms": "Zr6–F10", "group": "F", "length_ang": 2.062, "bond_order": 0.52, "charge": -0.6, "hydrogen_bonds_accepted": 1}, {"atoms": "Zr6–F11", "group": "F", "length_ang": 2.012, "bond_order": 0.63, "charge": -0.61, "hydrogen_bonds_accepted": 0}, {"atoms": "Zr6–O14", "group": "OH", "length_ang": 2.099, "bond_order": 0.59, "charge": -0.87, "hydrogen_bonds_accepted": 1}]}], "barrier": {"at_25_C_kJ_per_mol": {"ωB97M-V": 49.9, "PBE0-D3(BJ)": 50.4, "r²SCAN-D4": 45.6, "LC-ωPBE-D3(BJ)": 51.5, "ωB97M-V in C-PCM": 46.3}, "range_over_the_methods_kJ_per_mol": 5.9, "that_range_as_percent_of_ωB97M-V's_barrier": 12, "by_ωB97M-V_it_runs": "from intermediate 3 to saddle 4", "its_parts_by_ωB97M-V_kJ_per_mol": {"energy_in_a_vacuum": 30.6, "the_continuum": 20.2, "zero_point_energy": -3.1, "thermal_enthalpy": -2.0, "minus_T_times_entropy": 4.2}, "the_same_rise_by_the_structures'_B3LYP-D4_kJ_per_mol": 55.7}, "rates": [{"celsius": 25, "barrier_by_ωB97M-V_kJ_per_mol": 49.9, "log10_of_the_rate_per_second_with_1_mol_per_L_of_etchant": {"ωB97M-V": 4.1, "PBE0-D3(BJ)": 4.0, "r²SCAN-D4": 4.8, "LC-ωPBE-D3(BJ)": 3.8, "ωB97M-V in C-PCM": 4.7}}, {"celsius": 80, "barrier_by_ωB97M-V_kJ_per_mol": 50.5, "log10_of_the_rate_per_second_with_1_mol_per_L_of_etchant": {"ωB97M-V": 5.4, "PBE0-D3(BJ)": 5.3, "r²SCAN-D4": 6.0, "LC-ωPBE-D3(BJ)": 5.2, "ωB97M-V in C-PCM": 5.9}}], "ways_into_side_wells": [{"from": "intermediate 1", "to": "an intermediate with the bond whole, and a new group other than water on the metal", "point": "saddle 5", "what": "Between the two ends of its descents, H21 moves from O13 to O5 and H22 moves from F11 to O13.", "unstable_mode_per_cm": "764i", "that_mode_mostly_changes": ["O5–H21", "O13–H21"], "free_energy_at_25_C_kJ_per_mol": {"ωB97M-V": -78.3, "PBE0-D3(BJ)": -63.8, "r²SCAN-D4": -88.0, "LC-ωPBE-D3(BJ)": -74.1, "ωB97M-V in C-PCM": -117.4}, "energy_without_thermal_terms_by_ωB97M-V_kJ_per_mol": -164.9, "centre": "Zr6", "centre's_charge": 1.86, "centre's_neighbours": [{"atoms": "Zr6–O5", "group": "O(Zr), which leaves", "length_ang": 2.092, "bond_order": 0.59, "charge": -0.85, "hydrogen_bonds_accepted": 1}, {"atoms": "Zr6–F7", "group": "F", "length_ang": 2.014, "bond_order": 0.63, "charge": -0.61, "hydrogen_bonds_accepted": 0, "angle_from_the_leaving_atom": 166}, {"atoms": "Zr6–F8", "group": "F", "length_ang": 2.04, "bond_order": 0.57, "charge": -0.61, "hydrogen_bonds_accepted": 1, "angle_from_the_leaving_atom": 89}, {"atoms": "Zr6–F9", "group": "F", "length_ang": 1.984, "bond_order": 0.69, "charge": -0.58, "hydrogen_bonds_accepted": 0, "angle_from_the_leaving_atom": 98}, {"atoms": "Zr6–F10", "group": "F", "length_ang": 2.01, "bond_order": 0.63, "charge": -0.61, "hydrogen_bonds_accepted": 0, "angle_from_the_leaving_atom": 90}, {"atoms": "Zr6–O14", "group": "OH₂", "length_ang": 2.295, "bond_order": 0.32, "charge": -0.73, "hydrogen_bonds_accepted": 0, "angle_from_the_leaving_atom": 86}], "other_changing_bonds": [{"atoms": "O5–H21", "length_ang": 1.251, "bond_order": 0.37}, {"atoms": "F11–H22", "length_ang": 1.346, "bond_order": 0.25}, {"atoms": "O13–H21", "length_ang": 1.172, "bond_order": 0.45}, {"atoms": "O13–H22", "length_ang": 1.066, "bond_order": 0.59}]}], "net_reaction": {"about": "That bond's reaction with the neutral reagent, between separate molecules in the continuum with no explicit water, each at 1 mol/L but for water, which is pure. Against eight measured equilibria, ωB97M-V's net reactions are 28 kJ/mol (109%) too favourable for the four in which HF replaces a borate's OH, and 6 (47%) off on average for the rest. Against the NBS tables (Wagman et al., J. Phys. Chem. Ref. Data 11, Suppl. 2, 1982), ωB97M-V in SMD hydrates a lone HF 14 kJ/mol (43%) too weakly, and a water 4 kJ/mol (16%) too strongly, which by itself makes the side with HF too high.", "smiles": "F + [OH][Zr]([OH])([OH])[O][Zr]([F])([F])[F] >> [F][Zr]([F])([F])[F] + [OH][Zr]([OH])([OH])[OH]", "free_energy_at_25_C_kJ_per_mol": {"ωB97M-V": -32.4, "PBE0-D3(BJ)": -28.5, "r²SCAN-D4": -33.6, "LC-ωPBE-D3(BJ)": -34.3, "CCSD(T)": -24.2, "ωB97M-V in C-PCM": -22.2}, "energy_without_thermal_terms_by_ωB97M-V_kJ_per_mol": -16.4}, "other_saddles_or_held_points": {"about": "These are the structures' own B3LYP-D4 energies, with no thermal terms, above the reactants' complex. None is on the paths above.", "list": [{"between": ["intermediate 3", "an intermediate with the bond whole, and a new group other than water on the metal"], "is_a_saddle": true, "energy_kJ_per_mol": -18.0, "changing_bonds_ang": ["O–H 1.48", "O–H 1.28", "O–H 1.05", "O–H 1.16"]}, {"between": ["intermediate 3", "an intermediate with the bond whole, and a new group other than water on the metal"], "is_a_saddle": true, "energy_kJ_per_mol": -2.5, "changing_bonds_ang": ["Zr–F 2.87"]}, {"between": ["the products' complex", "an intermediate with the bond whole, and a new group other than water on the metal"], "is_a_saddle": true, "energy_kJ_per_mol": 3.1, "changing_bonds_ang": ["O–Zr 2.94"]}, {"between": ["the products' complex", "an intermediate with the bond whole, and a new group other than water on the metal"], "is_a_saddle": true, "energy_kJ_per_mol": 20.1, "changing_bonds_ang": ["O–Zr 3.16"]}, {"between": ["the reactants' complex", "an intermediate with the bond whole, and a new group other than water on the metal"], "is_a_saddle": true, "energy_kJ_per_mol": 45.6, "changing_bonds_ang": ["Zr–F 3.17"]}]}, "starts_in_the_search": 9933, "series": ["MF₃–OM(OH)₃, in which what changes is the element M", "ZrF₃–OZr(OH)₃ with each etchant"], "structures_ang": {"the separate cluster": ["O -1.064 2.371 -0.874", "Zr -0.088 0.650 -0.925", "O -1.231 -0.788 -1.661", "O 1.589 0.821 -1.964", "O 0.393 0.141 0.952", "Zr 0.388 -1.192 2.327", "F 1.721 -0.667 3.659", "F -1.405 -1.240 3.106", "F 0.851 -2.907 1.510", "H -1.954 2.585 -1.188", "H -1.088 -1.344 -2.441", "H 1.889 1.569 -2.501"], "the reactants' complex": ["O -2.340 0.732 1.232", "Zr -1.559 0.695 -0.876", "O -1.494 -1.417 -0.193", "O -1.780 0.050 -2.743", "O 0.315 1.117 -0.659", "Zr 2.173 0.873 0.043", "F 2.202 2.465 1.244", "F 3.162 1.811 -1.405", "F 3.869 0.082 0.827", "F 0.332 -2.572 -1.375", "F -1.011 -1.046 2.360", "O -2.525 2.451 -1.021", "O 1.314 -0.339 1.738", "O 2.213 -1.012 -1.176", "H -2.400 1.595 1.671", "H -1.310 -1.505 0.778", "H -2.420 -0.520 -3.190", "H -1.848 0.088 1.847", "H -2.872 3.013 -0.316", "H -0.753 -1.942 -0.687", "H 0.368 -0.612 1.994", "H 1.922 -0.790 2.343", "H 1.416 -1.673 -1.270", "H 3.024 -1.543 -1.166"], "saddle 1": ["O -1.853 0.952 -2.424", "Zr -0.924 1.101 -0.637", "O -2.601 0.527 0.498", "O 1.052 1.299 -1.733", "O 0.223 0.613 0.974", "Zr 1.023 -0.643 2.193", "F 0.313 -2.466 2.558", "F 2.935 -0.228 2.497", "F 0.527 0.110 3.970", "F -2.205 -0.692 2.497", "F 2.935 -0.236 -1.221", "O -1.082 3.092 -0.445", "O -0.576 -1.202 -1.063", "O 1.759 -1.700 0.312", "H 1.842 0.674 -1.539", "H -2.411 -0.159 1.612", "H 1.011 1.420 -2.694", "H -1.977 0.263 -3.090", "H -0.700 3.643 0.252", "H -3.465 0.361 0.093", "H -0.574 -1.489 -1.988", "H 0.243 -1.564 -0.652", "H 2.180 -2.570 0.378", "H 2.324 -1.105 -0.348"], "intermediate 1": ["O -1.417 0.980 -2.281", "Zr -0.279 0.897 -0.249", "O -2.424 1.006 0.472", "O 1.394 0.588 -1.371", "O 0.447 0.209 1.423", "Zr 1.632 -1.263 2.143", "F 3.042 -2.721 2.326", "F 2.845 0.021 3.107", "F 0.632 -1.720 3.806", "F 0.514 -2.647 1.073", "F -3.775 1.355 -1.549", "O -0.179 2.887 -0.055", "O -0.950 -1.300 -0.610", "O 2.822 -0.907 0.225", "H -1.097 1.662 -2.892", "H -2.737 0.235 0.971", "H 1.459 0.494 -2.331", "H -2.410 1.159 -2.127", "H -0.713 3.489 0.480", "H -3.094 1.156 -0.306", "H -0.924 -1.644 -1.516", "H -0.432 -1.929 -0.041", "H 3.288 -1.638 -0.208", "H 2.355 -0.369 -0.490"], "saddle 2": ["O -2.029 -2.486 -0.445", "Zr -0.798 -0.956 -0.856", "O 0.246 -1.799 -2.342", "O -2.474 -0.228 -2.339", "O 0.483 -0.928 0.614", "Zr 1.244 0.032 2.207", "F 2.180 1.535 3.199", "F 0.200 -0.887 3.657", "F 2.626 -1.324 2.803", "F -0.440 1.268 2.268", "F 1.386 2.051 0.211", "O -2.081 0.422 0.482", "O -0.092 1.105 -1.506", "O 3.071 0.356 0.730", "H -2.766 -2.560 0.177", "H 1.160 -1.641 -2.616", "H -2.957 -0.910 -2.833", "H -2.259 0.469 -2.980", "H -2.602 1.127 0.069", "H -1.529 0.843 1.201", "H 0.537 1.541 -0.809", "H 3.892 0.643 1.158", "H 0.351 1.159 -2.366", "H 2.651 1.169 0.319"], "intermediate 2": ["O -2.287 -1.896 0.880", "Zr -0.597 -1.269 -0.004", "O -0.120 -2.995 -0.918", "O -1.724 -0.668 -1.959", "O 0.664 -1.121 1.467", "Zr 2.003 0.130 2.363", "F 0.679 1.713 2.086", "F 3.316 1.505 3.132", "F 3.395 -1.319 2.585", "F 1.257 -0.190 4.212", "F 2.786 0.600 0.490", "O -1.138 0.920 0.398", "O 1.079 -0.248 -1.275", "O -1.632 2.043 -2.061", "H -2.634 -1.655 1.750", "H 0.660 -3.201 -1.451", "H -1.458 -1.139 -2.764", "H -1.739 0.296 -2.183", "H -1.273 1.511 -0.376", "H -0.485 1.348 1.012", "H 0.815 0.446 -1.899", "H -2.432 2.563 -2.237", "H 1.785 0.143 -0.692", "H -0.922 2.482 -2.557"], "saddle 3": ["O 2.162 1.274 0.700", "Zr 0.191 1.404 -0.059", "O -0.622 2.482 1.423", "O 0.777 0.188 -1.953", "O -0.060 -0.524 0.627", "Zr -1.064 -2.275 0.198", "F -0.284 -2.175 -1.726", "F -2.696 -1.193 -0.493", "F -1.919 -2.379 2.022", "F -2.049 -3.963 -0.398", "F 0.498 -3.399 0.798", "O 0.556 2.941 -1.314", "O -1.891 1.194 -1.005", "O 1.961 -0.747 2.011", "H 2.678 2.054 0.950", "H -1.058 2.140 2.215", "H 0.645 0.581 -2.829", "H 0.405 -0.733 -1.982", "H 0.821 3.031 -2.238", "H 2.262 0.184 1.508", "H 2.532 -1.467 1.694", "H -2.316 0.310 -0.829", "H -2.544 1.874 -0.779", "H 1.014 -0.803 1.459"], "intermediate 3": ["O 1.731 0.653 1.304", "Zr -0.029 1.744 0.295", "O 1.187 2.907 -0.815", "O -0.095 2.940 1.889", "O 0.305 0.033 -1.025", "Zr -0.961 -1.522 -1.849", "F -1.970 -1.631 -0.058", "F -2.262 -0.071 -2.397", "F 0.037 -1.412 -3.582", "F -2.071 -3.035 -2.547", "F 0.413 -2.808 -1.057", "O -1.154 0.175 1.623", "O -1.806 2.022 -0.577", "O 1.842 -1.997 1.101", "H 1.947 0.900 2.217", "H 1.330 2.805 -1.766", "H 0.018 2.934 2.848", "H 1.317 -2.311 0.329", "H -1.513 -0.567 1.069", "H -0.610 -0.243 2.309", "H -2.121 1.400 -1.260", "H 1.446 -2.436 1.869", "H 1.249 -0.133 -1.175", "H 1.769 -0.348 1.254"], "saddle 4": ["O 0.589 -2.285 -2.471", "Zr 1.148 -0.663 -1.430", "O 3.132 -1.047 -1.249", "O 1.467 1.207 -0.084", "O -0.811 -0.286 -0.730", "Zr -1.971 0.547 1.866", "F -3.459 -0.329 0.877", "F -2.659 0.003 3.656", "F -0.086 1.320 2.016", "F -2.686 2.325 2.474", "F -0.963 -1.241 2.050", "O 1.137 -1.769 0.608", "O 1.254 0.626 -2.982", "O -2.014 1.817 -0.082", "H -0.305 -2.580 -2.692", "H 3.635 -1.387 -0.498", "H 0.927 1.275 0.744", "H -1.484 1.149 -0.625", "H 2.385 1.393 0.165", "H 0.361 -1.581 1.199", "H 1.460 1.569 -2.918", "H -1.512 2.646 -0.062", "H -1.475 -0.938 -0.997", "H 1.930 -1.771 1.165"], "the products' complex": ["O -1.986 2.221 -2.026", "Zr -0.240 1.298 -1.690", "O -0.827 1.642 0.484", "O 0.968 2.879 -1.906", "O 1.517 0.399 -0.630", "Zr 0.205 -1.740 2.529", "F 0.232 -3.745 2.414", "F -1.175 -1.761 4.011", "F -1.397 -1.655 1.213", "F 0.202 0.322 2.464", "F 1.681 -1.697 3.895", "O -1.095 -0.749 -1.181", "O 0.021 0.465 -3.491", "O 1.511 -1.624 0.889", "H -2.543 2.721 -1.414", "H -1.764 1.773 0.697", "H 1.925 2.934 -1.772", "H -0.423 1.142 1.244", "H -0.843 -1.505 -1.734", "H -1.213 -1.093 -0.252", "H -0.344 -0.361 -3.837", "H 1.514 -0.438 -0.018", "H 1.847 -2.408 0.432", "H 2.229 0.980 -0.323"], "saddle 5": ["O 0.177 -1.765 2.759", "Zr -0.440 -1.117 0.953", "O -2.356 -1.007 0.256", "O -1.088 0.720 2.199", "O 0.633 0.143 -0.204", "Zr 0.558 0.441 -2.273", "F -0.003 0.613 -4.200", "F 0.734 -1.573 -2.543", "F 2.499 0.721 -2.576", "F 0.233 2.403 -1.984", "F 0.836 2.132 2.974", "O 0.116 -2.751 -0.072", "O 2.092 1.682 0.968", "O -1.704 0.125 -2.056", "H 0.743 -2.545 2.856", "H -2.955 -1.765 0.198", "H -1.737 1.309 1.784", "H 2.918 1.225 1.194", "H -0.340 1.316 2.552", "H 0.362 -2.598 -1.005", "H 1.405 0.929 0.390", "H 1.587 1.902 1.881", "H -2.197 -0.219 -2.816", "H -2.072 -0.321 -1.233"]}, "run_times": ["search by a learned potential (OrbMol-v2) plus a model of solvation (24 atoms): 521 s on 32 vCPUs (AMD EPYC).", "convergence of saddles, with the descents to their ends, by B3LYP-D4 in C-PCM water, in PySCF, 13 runs (24 atoms): 593 to 1,674 s each on 16 vCPUs (AMD EPYC, Intel Xeon).", "relaxation of the lowest candidates by B3LYP-D4 in C-PCM water, in PySCF, 6 runs (24 atoms): 362 to 901 s each on 16 vCPUs (AMD EPYC, Intel Xeon).", "search by a learned potential (OrbMol-v2) plus a model of solvation, 5 runs (12 to 24 atoms): 78 to 2,455 s each on 16 vCPUs (AMD EPYC, Intel Xeon).", "vibrations by B3LYP-D4 in C-PCM water, in PySCF, 12 runs (24 atoms): 554 to 821 s each on 32 vCPUs (AMD EPYC, Intel Xeon).", "def2-TZVPD single points in PySCF, in four functionals in SMD water, and in ωB97M-V also in C-PCM and a vacuum, 17 runs (24 atoms): 634 to 1,063 s each on 8 vCPUs (AMD EPYC, Intel Xeon).", "relaxation of the lowest candidates by B3LYP-D4 in C-PCM water, in PySCF (12 atoms): 919 s on 8 vCPUs (AMD EPYC).", "vibrations by B3LYP-D4 in C-PCM water, in PySCF (12 atoms): 248 s on 16 vCPUs (AMD EPYC).", "relaxation of the lowest candidates by B3LYP-D4 in C-PCM water, in PySCF, 7 runs (2 to 12 atoms): 12 to 136 s each on 4 vCPUs (AMD EPYC, Intel Xeon).", "vibrations by B3LYP-D4 in C-PCM water, in PySCF, 6 runs (2 to 12 atoms): 7 to 189 s each on 4 vCPUs (AMD EPYC, Intel Xeon).", "def2-TZVPD single points in PySCF, in four functionals in SMD water, and in ωB97M-V also in C-PCM and a vacuum, 6 runs (2 to 12 atoms): 11 to 476 s each on 4 vCPUs (AMD EPYC, Intel Xeon).", "search by a learned potential (OrbMol-v2) plus a model of solvation, 3 runs (2 to 9 atoms): 11 to 228 s each on 4 vCPUs (AMD EPYC)."]}